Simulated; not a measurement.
{"property": "hyperfine couplings of a paramagnetic defect, as ESR and ENDOR would see them", "host": "β-Si₃N₄", "formula": "Si3N4", "defect": "a vacancy of N next to a vacancy of Si", "symbol": "v_N–v_Si", "charge": 0, "spin_S": "1/2", "lies_on": "site 1 of N's 2 kinds (3 Si at a mean 1.73 Å in the crystal)", "method": "Every coupling is calculated by DFT, and not measured, in the plane-wave PAW program VASP 6.6.1 (a patched build), with the tensors as in Szász, Hornos, Marsman and Gali (Phys. Rev. B 88, 075202). Each is under its method's name: the screened hybrid HSE06; DD-PBE0, an unscreened hybrid with a share of 1/ε∞ = 0.248 of exact exchange (with ε∞ from r²SCAN in our DFT code); the meta-GGA r²SCAN; or the GGA PBEsol. With less exact exchange a trapped carrier tends to spread further. The cell has 168 sites, on r²SCAN's lattice from our DFT code, with the Γ point alone, a cutoff of 400 eV and the PAW files N and Si_GW. The starting structure and the spin came from an earlier search over sites, shapes and spins, in r²SCAN and HSE06 in our DFT code. HSE06 relaxed it at that spin, aiming at forces under 0.05 eV/Å. Each method was then made self-consistent at that one structure and spin, from HSE06's orbitals. The contact term includes VASP's perturbative term for the core's polarisation at N, which VASP finds with a GGA's potential in every method. It leaves out the frozen core's polarisation at Si. The calculation is scalar-relativistic, with no spin–orbit coupling, and so has no g shift and no orbital term. It has no vibrations either. Nuclear spins, moments and abundances are from EasySpin's table, after Stone (IAEA INDC(NDS)-0658 and 0650).", "lab_check": "For nuclei other than transition-metal guests' own, the method passed its check against 73 measured couplings of 45 centres: HSE06's median error in a coupling's size was 7%, with 65 within 30%. DD-PBE0's was 7%, r²SCAN's 10% and PBEsol's 19%. HSE06's median error in 16 measured quadrupole couplings' sizes was 8%, and 58 of 71 centres had the point group of their source's model. Signs weren't checked, and many of the measured values were read from abstracts or from others' tables. Another 8 measured centres have no finished calculation.", "known_error": "In tests in HSE06 on a few centres, the largest coupling of the atom with the most spin changed by up to 7% in a cell twice as large (5 centres, in SiC, AlN, Si₃N₄ and HfO₂), by up to 3% with a higher cutoff and finer grids (9 centres), and by under 1% when relaxed further (10). In the first two of those tests, weaker couplings changed by up to 11% and 6%. All of those were at the Γ point. For five more centres in smaller cells of InGaZnO₄, In₂O₃ and ZnO, three of them at a mean-value point, the higher cutoff and finer grids changed none by over 4%. In narrower gaps the spin reaches further, and the errors are larger: for Se⁺ in Si, in PBEsol, 512 sites on a mesh changed the nearest Si's coupling by about 20%, and a weaker one by over a factor of two. Each PAW file was tested on a few small radicals or free ions, against all-electron X2C in PySCF in the same functional, with the coupling's operator by our own code. Each isotope below has VASP's error in a for the worst test with s-like spin, and for the worst with pure p or d spin, whose a comes from polarisation alone, where there was such a test. Those errors are percentages of the all-electron HSE06 value, and a positive one lies on the side away from zero. With p or d spin, much of r²SCAN's and PBEsol's difference from HSE06 in a is this error in the core's treatment, so b and the atoms' spins compare the functionals more fairly. The field gradients weren't tested in that way. Quadrupole couplings of B, Zn, Ga, Ge and In may be somewhat off. Searching 61 defects again, with three times the random moves, found a lower state at 7 of their 183 stable charges (4%).", "definitions": "Couplings are for H = S·A·I, with the state's whole spin S, and include the sign of the isotope's magnetic moment. The isotropic part a is the contact term. The axial part b is half of the dipolar principal value of largest size, so an axial tensor has a + 2b along its axis and a − b across it. At g = 2, 28.0 MHz splits a line by 1 mT. Vzz is the electric field gradient's principal value of largest size, and η is |Vxx − Vyy|/|Vzz|. In the methods other than HSE06, b and Vzz are from the principal values whose axes lie nearest to HSE06's. An atom's spin is the net spin, in electrons, of all the space that is nearer to it than to any other atom, so a vacancy's is shared among its neighbours. The parts by angular momentum are those within its PAW sphere, which misses much of a diffuse orbital and can take in some of a neighbour's. Places are in Å from the defect's middle. They and the axes are in the Cartesian frame of the primitive cell below. A small v is a vacancy.", "structure_in_HSE06": {"in_words": "A 4-fold site of Si is empty. A 3-fold site of N is empty. The two empty sites are 1.73 Å apart.", "atoms_as_element_x_y_z_spin": ["N -0.66 1.52 -1.53 0.06", "N -0.66 1.52 1.53 0.06", "N -2.06 -0.73 0.00 0.76", "Si 2.84 0.44 0.00 0.00", "Si 0.42 -2.86 0.00 0.00"]}, "spin_on_all_atoms_by_element": {"HSE06": {"N": 0.98, "Si": 0.02}, "DD-PBE0": {"N": 0.98, "Si": 0.02}, "r²SCAN": {"N": 0.99, "Si": 0.01}, "PBEsol": {"N": 0.96, "Si": 0.04}}, "isotopes": {"¹⁴N": {"I": "1", "γ/2π_MHz/T": 3.078, "Q_barn": 0.02044, "natural_abundance_percent": 99.632, "tests_on_radicals": {"with s-like spin": {"all_electron_a_in_HSE06_MHz": 127, "VASP's_error_percent": {"HSE06": 2, "r²SCAN": 13, "PBEsol": 5}}, "with pure p spin": {"all_electron_a_in_HSE06_MHz": 26.2, "VASP's_error_percent": {"HSE06": 6, "r²SCAN": 67, "PBEsol": 22}}, "VASP's_error_in_b_in_HSE06_percent": 3}}, "²⁹Si": {"I": "1/2", "γ/2π_MHz/T": -8.465, "natural_abundance_percent": 4.6832, "tests_on_radicals": {"with s-like spin": {"all_electron_a_in_HSE06_MHz": -416, "VASP's_error_percent": {"HSE06": 1, "r²SCAN": -5, "PBEsol": 2}}, "with pure p spin": {"all_electron_a_in_HSE06_MHz": -145, "VASP's_error_percent": {"HSE06": 3, "r²SCAN": -15, "PBEsol": 8}}, "VASP's_error_in_b_in_HSE06_percent": -1}}}, "about_the_shells": "No symmetry was imposed on the runs. The approximate point group has those of the crystal's operations that keep the nearby atoms within 0.07 Å (0.2 Å in a flexible network, if its bonds match), and the main spins and their couplings within 15%, in HSE06 or on a mesh if one was run. Spins and tensors are averaged over it, since the supercell and its k-point often have less symmetry than the defect. Where they split like nuclei by more than that, the group found is too low. A shell is the nuclei of one element that lie about as far from the defect's middle and whose principal values match within about 5% of the largest, by symmetry or by chance. Its values are their mean, and its place, neighbours and axis are those of one of them. Only the defect's own atoms, those with the most spin and the most strongly coupled are given, and none that lies nearly as close to the defect's image in the next cell. The values are for one frozen structure, whose spin can be gathered on fewer atoms than ESR finds. A real centre that hops or tunnels between like distortions shows their average, and one on another of the host's sites may differ.", "approximate_point_group": "Cs", "shells": [{"nucleus": "¹⁴N", "count": 1, "role": "the one with the most spin in HSE06", "place_Å": "-2.06 -0.73 0.00", "neighbours": "2 Si at 1.71 Å", "spin_on_each_atom": {"HSE06": 0.758, "DD-PBE0": 0.761, "r²SCAN": 0.689, "PBEsol": 0.559}, "spin_in_its_sphere_in_HSE06": {"s": 0.023, "p": 0.495}, "isotropic_a_MHz": {"HSE06": 39.3, "DD-PBE0": 39.0, "r²SCAN": 57.3, "PBEsol": 27.4}, "core's_part_of_a_in_HSE06_MHz": -35.6, "axial_b_MHz": {"HSE06": 35.9, "DD-PBE0": 36.0, "r²SCAN": 33.4, "PBEsol": 26.2}, "principal_values_in_HSE06_MHz": [111, 3.87, 2.95], "axis_of_b_in_HSE06": "0.18 0.98 0.00", "quadrupole_coupling_eQVzz/h_MHz": {"HSE06": 4.42, "DD-PBE0": 4.44, "r²SCAN": 3.86, "PBEsol": 2.76}, "η_in_HSE06": 0.56}, {"nucleus": "²⁹Si", "count": 2, "place_Å": "-2.89 -0.98 -1.47", "from_the_nearest_atom_with_the_most_spin_Å": 1.71, "neighbours": "4 N at 1.71 to 1.75 Å", "spin_on_each_atom": {"HSE06": 0.004, "DD-PBE0": 0.004, "r²SCAN": 0.001, "PBEsol": 0.005}, "spin_in_its_sphere_in_HSE06": {"s": -0.003, "p": -0.006, "d": 0.008}, "isotropic_a_MHz": {"HSE06": 29.3, "DD-PBE0": 29.1, "r²SCAN": 27.9, "PBEsol": 20.0}, "axial_b_MHz": {"HSE06": -1.56, "DD-PBE0": -1.57, "r²SCAN": -1.36, "PBEsol": -1.39}, "principal_values_in_HSE06_MHz": [31.2, 30.5, 26.2], "axis_of_b_in_HSE06": "0.37 -0.39 0.84"}, {"nucleus": "¹⁴N", "count": 2, "place_Å": "-0.66 1.52 1.53", "from_the_nearest_atom_with_the_most_spin_Å": 3.06, "neighbours": "2 Si at 1.62 to 1.63 Å", "spin_on_each_atom": {"HSE06": 0.055, "DD-PBE0": 0.054, "r²SCAN": 0.08, "PBEsol": 0.112}, "spin_in_its_sphere_in_HSE06": {"s": 0.003, "p": 0.038}, "isotropic_a_MHz": {"HSE06": 7.63, "DD-PBE0": 7.58, "r²SCAN": 10.5, "PBEsol": 8.57}, "core's_part_of_a_in_HSE06_MHz": -2.7, "axial_b_MHz": {"HSE06": 2.91, "DD-PBE0": 2.86, "r²SCAN": 4.05, "PBEsol": 5.21}, "principal_values_in_HSE06_MHz": [13.4, 4.78, 4.66], "axis_of_b_in_HSE06": "0.64 0.49 0.59", "quadrupole_coupling_eQVzz/h_MHz": {"HSE06": -0.84, "DD-PBE0": -0.83, "r²SCAN": -0.9, "PBEsol": -1.03}, "η_in_HSE06": 0.82}, {"nucleus": "¹⁴N", "count": 2, "place_Å": "-3.14 -2.71 -1.47", "from_the_nearest_atom_with_the_most_spin_Å": 2.7, "neighbours": "3 Si at 1.70 to 1.75 Å", "spin_on_each_atom": {"HSE06": 0.045, "DD-PBE0": 0.045, "r²SCAN": 0.047, "PBEsol": 0.047}, "spin_in_its_sphere_in_HSE06": {"s": 0.003, "p": 0.032}, "isotropic_a_MHz": {"HSE06": 6.53, "DD-PBE0": 6.56, "r²SCAN": 7.0, "PBEsol": 4.74}, "core's_part_of_a_in_HSE06_MHz": -2.38, "axial_b_MHz": {"HSE06": 2.64, "DD-PBE0": 2.64, "r²SCAN": 2.73, "PBEsol": 2.52}, "principal_values_in_HSE06_MHz": [11.8, 3.92, 3.86], "axis_of_b_in_HSE06": "0.28 0.58 0.76", "quadrupole_coupling_eQVzz/h_MHz": {"HSE06": -2.24, "DD-PBE0": -2.24, "r²SCAN": -2.18, "PBEsol": -2.01}, "η_in_HSE06": 0.02}, {"nucleus": "²⁹Si", "count": 2, "place_Å": "-0.70 0.56 -2.83", "from_the_nearest_atom_with_the_most_spin_Å": 3.39, "neighbours": "4 N at 1.62 to 1.78 Å", "spin_on_each_atom": {"HSE06": 0.0, "DD-PBE0": 0.0, "r²SCAN": 0.001, "PBEsol": 0.003}, "spin_in_its_sphere_in_HSE06": {"d": 0.001}, "isotropic_a_MHz": {"HSE06": 3.48, "DD-PBE0": 3.42, "r²SCAN": 4.89, "PBEsol": 5.21}, "axial_b_MHz": {"HSE06": -0.34, "DD-PBE0": -0.35, "r²SCAN": -0.36, "PBEsol": -0.44}, "principal_values_in_HSE06_MHz": [4.05, 3.61, 2.79], "axis_of_b_in_HSE06": "-0.58 -0.39 0.71"}, {"nucleus": "²⁹Si", "count": 2, "place_Å": "-4.73 -3.38 -1.46", "from_the_nearest_atom_with_the_most_spin_Å": 4.04, "neighbours": "4 N at 1.73 to 1.74 Å", "spin_on_each_atom": {"HSE06": 0.003, "DD-PBE0": 0.003, "r²SCAN": 0.003, "PBEsol": 0.003}, "spin_in_its_sphere_in_HSE06": {"p": 0.001, "d": 0.001}, "isotropic_a_MHz": {"HSE06": -1.9, "DD-PBE0": -1.95, "r²SCAN": -2.02, "PBEsol": -2.43}, "axial_b_MHz": {"HSE06": -0.54, "DD-PBE0": -0.54, "r²SCAN": -0.55, "PBEsol": -0.52}, "principal_values_in_HSE06_MHz": [-2.97, -1.49, -1.22], "axis_of_b_in_HSE06": "0.91 0.27 -0.31"}, {"nucleus": "²⁹Si", "count": 2, "place_Å": "-1.82 -3.79 -1.49", "from_the_nearest_atom_with_the_most_spin_Å": 3.41, "neighbours": "4 N at 1.70 to 1.77 Å", "spin_on_each_atom": {"HSE06": 0.0, "DD-PBE0": 0.0, "r²SCAN": 0.0, "PBEsol": 0.001}, "isotropic_a_MHz": {"HSE06": 2.38, "DD-PBE0": 2.35, "r²SCAN": 2.63, "PBEsol": 2.18}, "axial_b_MHz": {"HSE06": -0.38, "DD-PBE0": -0.38, "r²SCAN": -0.36, "PBEsol": -0.29}, "principal_values_in_HSE06_MHz": [2.86, 2.66, 1.62], "axis_of_b_in_HSE06": "0.03 0.87 0.49"}, {"nucleus": "²⁹Si", "count": 2, "place_Å": "-0.91 3.13 1.45", "from_the_nearest_atom_with_the_most_spin_Å": 4.28, "neighbours": "4 N at 1.63 to 1.77 Å", "spin_on_each_atom": {"HSE06": 0.002, "DD-PBE0": 0.002, "r²SCAN": 0.003, "PBEsol": 0.004}, "spin_in_its_sphere_in_HSE06": {"d": 0.001}, "isotropic_a_MHz": {"HSE06": 1.66, "DD-PBE0": 1.59, "r²SCAN": 2.86, "PBEsol": 3.6}, "axial_b_MHz": {"HSE06": -0.42, "DD-PBE0": -0.41, "r²SCAN": -0.58, "PBEsol": -0.72}, "principal_values_in_HSE06_MHz": [2.24, 1.92, 0.83], "axis_of_b_in_HSE06": "-0.42 0.82 -0.38"}], "agreement_between_methods": {"about": "Each is against HSE06. The overlap is 1 − Σ|s − s′|/Σ(|s| + |s′|) over all atoms, and is 1 where their spins are the same. The counts and the mean are over the shells above that have a principal value of 5 MHz or more in HSE06, and the mean is of the changes' sizes, in the principal value whose axis lies nearest to that of HSE06's largest. DD-PBE0 has nearly HSE06's share of exact exchange in this host, so their agreement is little test.", "DD-PBE0": {"overlap_of_the_atoms'_spins": 1.0, "shells_with_the_same_sign_of_a": "4 of 4", "same_strongest_shell": true, "mean_change_in_the_largest_principal_value_percent": 0}, "r²SCAN": {"overlap_of_the_atoms'_spins": 0.92, "shells_with_the_same_sign_of_a": "4 of 4", "same_strongest_shell": true, "mean_change_in_the_largest_principal_value_percent": 15}, "PBEsol": {"overlap_of_the_atoms'_spins": 0.8, "shells_with_the_same_sign_of_a": "4 of 4", "same_strongest_shell": true, "mean_change_in_the_largest_principal_value_percent": 30}}, "host_crystal": {"space_group": "P6_3/m", "primitive_cell_Å": ["0.0000 0.0000 -2.9061", "3.8027 -6.5865 0.0000", "-7.6055 0.0000 0.0000"], "supercell_matrix": [[0, 2, 1], [0, 1, -1], [-4, -1, 0]], "nearest_image_Å": 13.2}, "run_times": ["a rough start in PBEsol or PBEsol+U, an HSE06 relaxation, and the couplings in HSE06 and then in the three other methods, in VASP (166 atoms): 3,402 s on 16 vCPUs (AMD EPYC)."]}